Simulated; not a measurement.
{"formula": "CsPbI3", "space_group": "Pnma", "property": "the band gap in the modified Becke–Johnson potential, a semilocal stand-in for a hybrid", "method": {"name": "the mBJ potential, starting from the crystal as relaxed in r²SCAN+rVV10", "program": "VASP 6.6.1", "run_in": "mBJ", "in_general": "Tran and Blaha's potential (2009) is made for gaps. It is self-consistent on the ground state's structure and magnetic order, without spin–orbit coupling. In our tests against measured gaps, it erred by 0.2 eV without bias for 29 common s–p semiconductors, where r²SCAN was 0.55 too low. mBJ averaged 0.7 too low for wide-gap insulators, 0.4 for empty d shells and 1.3 for copper(I). Open d shells can be far off. VASP gives the potential and its levels, and our own scripts find the band edges.", "caveats": ["The authors of mBJ fitted its two parameters to the measured band gaps of 23 solids, and this crystal may have been among them.", "Two forms have this group. This is the black perovskite, and the yellow form is calculated apart."]}, "values": {"band_gap_in_mBJ_in_eV": 2.29, "excess_of_the_least_direct_gap_over_the_band_gap_in_mBJ_in_eV": 0}, "structure": {"cell": {"a": 9.057, "b": 12.462, "c": 8.275}, "sites": [["Cs", "4c", 0.09, 0.25, 0.4608], ["Pb", "4a", 0, 0, 0], ["I", "4c", 0.4975, 0.25, 0.5826], ["I", "8d", 0.1898, 0.5392, 0.6788]], "relaxed_in": "r²SCAN+rVV10", "starting_structure": "a measured one from the Crystallography Open Database"}, "notes_on_the_results": {"notes": ["Band gap in mBJ, by VASP, on the structure that r²SCAN+rVV10 gave: 2.29 eV, direct, at Γ.", "The potential's strength c, which follows from the cell's mean of |∇ρ|/ρ, is 1.27. Becke and Johnson's own potential has c = 1.", "Band gap in r²SCAN+rVV10 itself, by our DFT code in the ground state: 2.06 eV, direct, at Γ."]}, "run_times": {"this_calculation": ["VASP, mBJ ground state and band-edge search (20 atoms, 18 k-points): 15 min on 16 vCPUs (AMD EPYC)."]}}